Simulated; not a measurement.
{"formula": "BaCaNi", "space_group": "C2/m", "property": "electric field gradients and quadrupole couplings", "method": {"name": "r²SCAN+rVV10", "program": "our DFT code", "known_error": "In our tests on 74 crystals, none a known magnet or with a U, 83 quadrupole couplings lay typically 10% from the measured ones, but small ones can be far off, and in four salts with nearly degenerate d orbitals Fe's Mössbauer splittings were mostly 1.6 to 3 times too large."}, "notes": ["The gradients are for atoms at rest. Vzz is the tensor's principal value of largest size. A coupling is the size of eQVzz/h, for the isotope's tabulated quadrupole moment Q (Stone, IAEA, INDC(NDS)-0833, 2021).", "The gradient at Ni is less sure than the known error says. In our repeats of gradients over 0.3 × 10²¹ V/m² that passed our other checks, our DFT code's and VASP's sizes differed by over a quarter at 17 of 48 sites of Ni and 12 of 44 of Ir, against 4% of all others.", "The gradients are those of the magnetic state, whose order, uneven filling of the orbitals or slight distortion can give a site a gradient or an asymmetry that the structure's symmetry forbids. Where it makes a site's atoms differ, the largest is given. An NQR line leaves out the hyperfine field of that order, which would split it."], "caution": "Some of these results are doubtful; see the notes after them.", "structure": {"cell": {"a": 15.255, "b": 4.107, "c": 6.751, "beta": 100.75}, "sites": [["Ba", "4i", 0.1509, 0, 0.2975], ["Ca", "4i", 0.4025, 0, 0.2048], ["Ni", "4i", 0.2388, 0, 0.9177]], "relaxed_in": "r²SCAN+rVV10", "starting_structure": "a calculated one from the Alexandria database"}, "values": {"sites": {"Ba": {"Vzz_1e21_V_per_m2": -8.64, "asymmetry": 0.66, "Vzz_axis": "at 15° to its shortest bond (to Ni)", "isotope": "137Ba", "quadrupole_coupling_size_MHz": 49.3, "highest_NQR_line_MHz": 26.4}, "Ca": {"Vzz_1e21_V_per_m2": -2.54, "asymmetry": 0.74, "isotope": "43Ca", "quadrupole_coupling_size_MHz": 2.5, "highest_NQR_line_MHz": 0.505}, "Ni": {"Vzz_1e21_V_per_m2": 1.91, "asymmetry": 0.01, "isotope": "61Ni", "quadrupole_coupling_size_MHz": 7.47, "highest_NQR_line_MHz": 3.73}}}, "ground_state": {"method": "r²SCAN+rVV10", "program": "our DFT code", "energy_above_hull_meV_per_atom": 88, "magnetic_order": "ferromagnetic", "kind_of_order_is_decided_in_this_method": false}, "notes_on_the_results": {"notes": ["At Ca and Ni, a coarser mesh of k-points may change the gradient by up to a quarter, or by 0.04 × 10²¹ V/m² where it is small.", "The remaining notes are on the crystal's structure and ground state.", "Another structure of this formula, one from Alexandria in space group P2_1/m, lies 20 meV per atom below the crystal.", "The magnetic order is undecided, since the lowest states are too close to rank with confidence. DFT often gives a metal weak moments that the real one lacks, so this one's may not be real."]}, "run_times": {"this_property": ["Our DFT code, r²SCAN+rVV10 single point with electric field gradients (6 atoms, 1,920 k-points, spin-polarised): 15 min on 32 vCPUs (Intel Xeon).", "Our DFT code, r²SCAN+rVV10 single point with electric field gradients (6 atoms, 1,024 k-points, spin-polarised): 19 min on 16 vCPUs (Intel Xeon).", "Together these used 13 vCPU-hours."]}}